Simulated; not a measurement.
{"formula": "Cu2Au4Al3", "space_group": "C2/c", "property": "plasma frequency and Fermi velocity", "method": {"name": "r²SCAN", "program": "The DFT code and BoltzTraP2 26.3.1", "known_error": "In our tests on 28 metals, its plasma frequencies missed the measured ones by 13% in the median and were mostly too high, most of all in the magnets Fe and FeSn, at 1.7 and 2.6 times the measured."}, "notes": ["BoltzTraP2 interpolated the bands from 4181 irreducible k-points. The sums over the Fermi surface are at 300 K, without spin–orbit coupling. The plasma frequency is Drude's, unscreened. All electrons are taken to have one mean free path λ, which isn't calculated. Correlations that make electrons heavier are left out."], "structure": {"cell": {"a": 13.796, "b": 9.14, "c": 4.576, "beta": 103.2}, "sites": [["Cu", "8f", 0.2077, 0.1359, 0.384], ["Au", "8f", 0.0918, 0.3913, 0.4627], ["Au", "8f", 0.1069, 0.1193, 0.8193], ["Al", "4e", 0, 0.1399, 0.25], ["Al", "8f", 0.194, 0.3722, 0.0424]], "relaxed_in": "r²SCAN", "starting_structure": "a calculated one from the Alexandria database"}, "values": {"plasma_frequency_eV": 5.82, "rms_fermi_velocity_1e5_m_per_s": 8.85, "resistivity_times_mean_free_path_1e-16_ohm_m2": 13.4, "lowest_plasma_frequency_eV": 5.18, "highest_plasma_frequency_eV": 6.67, "resistivity_times_mean_free_path_along_best_axis_1e-16_ohm_m2": 10.4, "resistivity_times_mean_free_path_along_worst_axis_1e-16_ohm_m2": 16.8}, "ground_state": {"method": "r²SCAN", "program": "dft", "energy_above_hull_meV_per_atom": 50, "magnetic_order": "none"}, "notes_on_the_results": {"notes": ["The plasma frequency is 6.67 eV along c, 5.52 along b and 5.18 normal to the bc plane, with a root mean square of 5.82. On their own k-mesh, these sums have 0.26 states per eV and atom at the Fermi level.", "The resistivity times λ is 10.4 × 10⁻¹⁶ Ω m² at 3° from c, 14.7 along b and 16.8 at 3° from the normal to the bc plane, with a harmonic mean of 13.4."]}, "run_times": {"this_property": ["r²SCAN single point with band energies, 17 runs (18 atoms, 189 k-points): from 13 s (bands at 88 k-points) to 85 s (bands at 632 k-points) on 16 vCPUs, summing to 14 min.", "BoltzTraP2, band interpolation and Boltzmann transport, 4 runs (18 atoms, 9 bands): from 8 s (88 irreducible k-points) to 21 s (1,569 irreducible k-points) on 4 vCPUs (Intel Xeon), summing to 59 s.", "BoltzTraP2, band interpolation and Boltzmann transport (18 atoms, 9 bands, 4,181 irreducible k-points): 49 s on 32 vCPUs (AMD EPYC).", "Together these used 4.2 vCPU-hours."]}}